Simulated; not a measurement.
{"what": "Modifying a surface, as before an etch: added HF, on a rearranged form of bare monoclinic ZrO₂(001)", "coverage": "12 HF molecules in the cell, which is 11.2 per nm², or 3 for each (1×1) cell of the unreconstructed face", "series": "The coverage changes, through 1, 3, 6, 9, 12 and 18 in the cell.", "method": "Plane-wave PAW DFT in our DFT code, with a smooth cutoff centred on 570 eV, a Γ-centred 2×2 mesh, a dipole correction, and Gaussian smearing of 0.02 eV, extrapolated to zero. Slabs and gases were relaxed in r²SCAN+rVV10. RPBE, rev-vdW-DF2 and HSE06 are single points on the r²SCAN+rVV10 structures and lattice, and of those only rev-vdW-DF2 has dispersion. The cell keeps the untreated lattice, so a modified layer can be strained. Energies have no zero-point, thermal or spin–orbit terms, and none is a barrier. Each slab's energy had a search for lower electronic states, spin-polarised ones included (a lighter one in HSE06). Each gas is the lowest of a few shapes, in each functional's own lowest spin, which needn't be the measured ground state.", "starting_surface": "Zr₃₂O₆₄, over 107.3 Å². The slab was cut from the bulk crystal, with 4 trilayers, of which the lowest is held. Its back is bare and relaxed. All that, and any count in its name, describes the surface as it was first made. A further search with nothing added, on learned potentials and then in DFT, found a rearranged form, which is the start here. Its energy against the first, in eV a cell, is -0.31 in r²SCAN+rVV10, -0.10 in RPBE and -0.19 in rev-vdW-DF2. Back bonds broken: 2 Zr–O. New ones: 2 Zr–O. A real surface needn't have this form.", "search": "Basin hopping with short anneals, on the learned potentials PET-MAD-XS and PET-MAD-S (1.6), which have no spin, tried 14,992 structures, with the added atoms on the surface, in its bonds and beneath it. From the lowest, 200 more were tried on another learned potential. The lowest from a search that began on the surface as it was first made was a start and a candidate too. The lowest structures on like materials and with other added elements were also tried here, first on a learned potential. The surface's own atoms could move, but none was added or lost. A structure didn't count if a molecule had come off (but for a hydride that hydrogen bonds hold), if two like added atoms had bonded, if one lay among the held atoms, or if it stood over 6 Å above the starting top. DFT calculated 22 of them and relaxed 14, with PET-MAD-S choosing the optimiser's steps. The lowest in this cell needn't be the real surface's form, nor one that it can reach.", "known_errors": "This surface's values haven't been checked against measurements. On elemental metals, r²SCAN+rVV10 overbound 14 measured adatoms by a mean 12% of their bonds (0.41 eV), and RPBE erred by 5%. Against nine measured enthalpies of reactions among main-group gases, the bare electronic energies were off by a mean 2% (0.16 eV) in r²SCAN+rVV10, 8% in RPBE, 5% in rev-vdW-DF2 and 2% in HSE06. Against four of tungsten's fluorides, which also lack spin–orbit coupling, r²SCAN+rVV10 overbound by a mean 7% (0.9 eV). Removal energies haven't been checked against measurements, and aren't etch rates. They can jump by several eV between coverages, with how well the hole heals. Of about 1,600 whose remaining atoms another calculation also reached, a fifth were over 10% lower with the rest in its lowest known form. RPBE's removal energies can be far below the others'. In one test each on Si, TiN and HfO₂, relaxing the slabs in RPBE at its own volume raised them by 1, 5 and 19% (up to 0.65 eV), which closed under a fifth of that difference. A second search, twice as hard and from another seed, ended over 0.05 eV a cell above or below the first in 3 of 78 plain overlayers, and in 33 of 76 rebuilt layers. Those 33 differed by a median 3% of the mean reaction energy (0.04 eV), and four by over 10%. On the same structures and one k-point, VASP differed from our DFT code by a mean 0.7% in both 173 reaction energies (0.01 eV) and 100 removal energies (0.03 eV). Lower structures can still have been missed. A rebuilt layer's shift of levels depends on the structure that its search ended in, which all the methods share. In 76 such layers a second search moved it by a mean 22% (0.24 eV) in r²SCAN+rVV10, and by up to 2 eV, with a change of sign. It moved 78 plain overlayers' shifts by a mean 4%, and seven of those by 0.05 to 0.5 eV.", "lowest_structure_in_r²SCAN+rVV10": "Back bonds broken in the cell: 4. Added atoms that lie beneath a neighbour, other than H on N, O or a halogen: 0. Still whole: 0 of the 12 HF. Formed, and still on the surface: 4 H₂O (4 bonded to an atom of the surface).", "reaction_energies_eV (negative is downhill)": [{"reaction": "HF(g) → HF(surface, split or whole)", "mean_from_the_starting_surface": {"r²SCAN+rVV10": -1.79, "RPBE": -0.98, "rev-vdW-DF2": -1.54, "HSE06": -1.44}, "methods_on_its_sign": "they agree", "mean_from_9_to_12_in_the_cell": {"r²SCAN+rVV10": -1.39, "RPBE": -0.61, "rev-vdW-DF2": -1.17, "HSE06": -0.99}}], "taking_off_an_atom": {"about": "The energy to take one atom of the surface into the gas, alone or with ligands from within 5 Å. PET-MAD-S ranked up to 12 unlike atoms that have enough within that reach, mostly with only their own and the nearest others, and DFT relaxed what the easiest of those left behind. That had no further search, so each value is an upper bound on its reaction's energy in this cell. A lone atom was taken from a modified site. Bonds and moves are net changes, since a like atom can drop into the hole. Only these products were tried.", "from_this_surface": [{"leaves_as": "ZrF₄(g)", "its_unpaired_electrons_in_r²SCAN+rVV10": 0, "energy_eV": {"r²SCAN+rVV10": 5.43, "RPBE": 1.63, "rev-vdW-DF2": 4.36, "HSE06": 3.95}, "methods_on_the_sign": "they agree", "bonds_cut": {"Zr–O": 6, "Zr–F": 6}, "net_bonds_gained_by_the_rest": {"Zr–O": 4}, "its_ligands": "It had 2 of its 4 ligands, and took 2 from other atoms.", "atoms_tried": 2, "largest_move_of_the_rest_Å": 2.08}, {"leaves_as": "H₂O(g)", "its_unpaired_electrons_in_r²SCAN+rVV10": 0, "energy_eV": {"r²SCAN+rVV10": 1.03, "RPBE": 0.17, "rev-vdW-DF2": 0.84, "HSE06": 0.59}, "methods_on_the_sign": "they agree", "bonds_cut": {"Zr–O": 1}, "its_ligands": "It had 2 of its 2 ligands already.", "atoms_tried": 4, "largest_move_of_the_rest_Å": 0.61}]}, "the_modified_layer": {"about": "All in r²SCAN+rVV10, as means over each group. For the surface's own atoms, two numbers are the values before and after the modification. Bonds are judged by distance. A back bond joins two of the starting surface's atoms, other than H and terminal groups, and counts as broken once it's 25% longer or another atom has gone into it. ICOHP (more negative for a stronger covalent bond, and not a bond energy) and the bond order ICOBI come from our DFT code's own, still provisional projection, and compare only between bonds of the same elements. Bader's charges are left out where their basins are in doubt. Löwdin's depend on the projection, and show only trends.", "added_atoms": [{"atoms": "8 F, bonded to 2 Zr", "height_over_those_Å": 0.59, "Bader_charge_e": -0.78, "Löwdin_charge_e": -0.47, "F–Zr": {"length_Å": 2.127, "range_Å": [2.08, 2.18], "ICOHP_eV": -3.66, "ICOBI": 0.38}}, {"atoms": "4 F, bonded to 1 Zr", "height_over_those_Å": 1.87, "Bader_charge_e": -0.77, "Löwdin_charge_e": -0.53, "F–Zr": {"length_Å": 2.038, "ICOHP_eV": -4.82, "ICOBI": 0.56}}, {"atoms": "12 H, bonded to 1 O", "height_over_those_Å": 0.45, "Bader_charge_e": 0.63, "Löwdin_charge_e": 0.42, "H–O": {"length_Å": 0.97, "ICOHP_eV": -9.27, "ICOBI": 0.76}}], "lowest_and_highest_added_atom_over_the_starting_top_Å": [-1.2, 1.05], "mean_distance_to_the_nearest_like_added_atom_Å": {"H": 1.87, "F": 2.6}, "the_surface's_atoms": [{"atoms": "4 O, bonded to 1 H of the added atoms", "rise_Å": -0.01, "Bader_charge_e": [-1.23, -1.24], "change_of_Löwdin_charge_e": -0.01, "back_bonds_an_atom": {"before": 2.0, "kept": 2.0}, "kept_back_bonds": {"to": "Zr", "length_Å": [1.967, 2.089], "ICOHP_eV": [-6.62, -4.58], "ICOBI": [0.955, 0.567]}}, {"atoms": "4 O, bonded to 2 H of the added atoms", "rise_Å": 1.0, "Bader_charge_e": [-1.26, -1.23], "change_of_Löwdin_charge_e": 0.03, "back_bonds_an_atom": {"before": 2.0, "kept": 1.0, "broken": 1.0}, "kept_back_bonds": {"to": "Zr", "length_Å": [1.957, 2.387], "ICOHP_eV": [-6.9, -2.35], "ICOBI": [0.995, 0.3]}}, {"atoms": "4 Zr, bonded to 2 F of the added atoms", "rise_Å": -0.08, "Bader_charge_e": [2.62, 2.75], "change_of_Löwdin_charge_e": 0.13, "back_bonds_an_atom": {"before": 6.0, "kept": 6.0}, "kept_back_bonds": {"to": "O", "length_Å": [2.133, 2.2], "ICOHP_eV": [-4.56, -3.71], "ICOBI": [0.611, 0.472]}}, {"atoms": "4 Zr, bonded to 3 F of the added atoms", "rise_Å": 0.01, "Bader_charge_e": [2.6, 2.77], "change_of_Löwdin_charge_e": 0.12, "back_bonds_an_atom": {"before": 5.0, "kept": 4.0, "broken": 1.0}, "kept_back_bonds": {"to": "O", "length_Å": [2.084, 2.119], "ICOHP_eV": [-4.94, -4.38], "ICOBI": [0.684, 0.564]}}], "broken_back_bonds_in_the_cell": 4}, "levels_eV": {"about": "The edges are the highest filled and lowest empty levels on the mesh, from the vacuum over the top face. The whole slab's are often states of its untreated back, so the upper half's take only levels with a third or more of their weight above about the starting slab's middle, and can jump by 1 eV or more as a level crosses that share. They are a thin slab's, which may be surface states, and aren't the bulk's ionisation energy or electron affinity.", "edges": {"r²SCAN+rVV10": {"before": {"whole_slab": [-7.68, -3.7], "upper_half": [-8.02, -3.51]}, "after": {"whole_slab": [-6.86, -2.86], "upper_half": [-7.32, -2.81]}}, "HSE06": {"before": {"whole_slab": [-8.43, -3.37], "upper_half": [-8.76, -3.16]}, "after": {"whole_slab": [-7.61, -2.53], "upper_half": [-8.08, -2.46]}}}, "rise_of_the_vacuum_level_over_the_held_atoms'_potential": {"r²SCAN+rVV10": -0.85, "RPBE": -0.77, "rev-vdW-DF2": -0.85, "HSE06": -0.85}}, "other_structures": {"others_that_r²SCAN+rVV10_relaxed_to_within_0.01_to_0.2_eV_a_cell": 1, "some_with_other_sites_or_bonds (which needn't be the next lowest)": [{"r²SCAN+rVV10_energy_above_this_one_eV_a_cell": 2.37, "added_atoms": "8 H bonded to 1 O; 4 F bonded to 1 Zr; 4 F bonded to 2 Zr; 4 H bonded to 1 F; 2 F bonded to 1 H; 2 F bonded to 1 H and 1 Zr. Broken bonds of the surface's own: 0."}]}, "structure": {"about": "Relaxed in r²SCAN+rVV10, in Cartesian Å, and without its 56 deepest atoms.", "cell": [[10.255, 0.0, 0.0], [0.0, 10.464, 0.0], [0.0, 0.0, 29.0]], "added": ["H 0.25 3.77 13.12", "H 5.38 3.77 13.12", "H 5.38 9.01 13.12", "H 0.25 9.01 13.12", "H 0.12 2.19 13.05", "H 5.25 7.43 13.05", "H 5.25 2.19 13.05", "H 0.12 7.43 13.05", "H 7.56 1.40 12.96", "H 2.43 1.40 12.96", "H 2.43 6.63 12.96", "H 7.56 6.63 12.96", "F 4.76 5.69 12.94", "F 4.76 0.46 12.94", "F 9.88 5.70 12.94", "F 9.89 0.46 12.94", "F 3.08 3.82 12.12", "F 8.21 3.82 12.12", "F 3.08 9.05 12.12", "F 8.21 9.05 12.12", "F 5.90 4.64 10.88", "F 0.77 4.64 10.88", "F 5.90 9.87 10.88", "F 0.77 9.87 10.88"], "others": ["O 0.72 2.95 12.89", "O 5.85 2.95 12.89", "O 5.84 8.19 12.89", "O 0.72 8.19 12.89", "O 2.44 1.26 12.01", "O 7.57 1.26 12.01", "O 2.44 6.49 12.01", "O 7.57 6.49 12.01", "Zr 3.97 5.46 11.08", "Zr 9.10 5.46 11.08", "Zr 3.97 0.23 11.07", "Zr 9.10 0.23 11.07", "Zr 6.87 2.80 10.74", "Zr 1.74 2.80 10.74", "Zr 6.87 8.03 10.74", "Zr 1.74 8.03 10.74", "O 10.22 1.84 10.46", "O 5.09 1.84 10.46", "O 5.09 7.08 10.46", "O 10.22 7.08 10.46", "O 3.32 3.99 9.68", "O 8.45 3.99 9.68", "O 3.32 9.23 9.68", "O 8.45 9.23 9.68", "O 2.80 1.29 9.50", "O 2.80 6.53 9.50", "O 7.93 1.29 9.50", "O 7.93 6.53 9.50", "O 1.05 3.37 8.73", "O 6.18 3.37 8.73", "O 6.18 8.60 8.73", "O 1.05 8.60 8.73", "Zr 4.39 2.41 8.48", "Zr 9.52 2.41 8.48", "Zr 4.39 7.64 8.48", "Zr 9.52 7.64 8.48", "Zr 2.14 4.98 8.10", "Zr 7.27 4.98 8.10", "Zr 2.14 10.21 8.10", "Zr 7.27 10.21 8.10"]}, "beyond_DFT": {"method": "The RPA is exact exchange and the random-phase approximation's correlation on PBEsol's orbitals, in our DFT code, as single points without spin on the r²SCAN+rVV10 structures, and rSE adds renormalised single excitations. The slabs have one shifted k-point, or 2×2 where that needed a large correction, and 10 Å or more of vacuum, and the response a cutoff of 200 eV, with our DFT code's own corrections for the mesh and that cutoff. A 2×2 mesh moved three such energies by at most 2%, and six with large corrections by 1 to 22% (about 0.02 eV at most). 400 eV moved three on Si(100) by about 1%. These values haven't been checked against measurements.", "k_mesh": "1×1", "reaction": "HF(g) → HF(surface, split or whole)", "mean_from_the_starting_surface_eV": {"RPA": -1.54, "RPA+rSE": -1.78}, "doubts": ["rSE may overbind on a metal with an empty d shell: against 13 measured adsorptions on TiO₂ it did so by a mean 29% (0.23 eV), where the plain RPA erred by 8%."]}, "run_times": ["r²SCAN+rVV10 relaxation of the starting surface in our DFT code, with other functionals' single points, 2 runs (96 atoms): 742 to 1,550 s each on 16 vCPUs (Intel Xeon).", "r²SCAN+rVV10 relaxations of a gas in our DFT code, with other functionals' single points, 3 runs (2 to 5 atoms): 324 to 1,851 s each on 8 vCPUs (AMD EPYC, Intel Xeon).", "relaxations with the treatment undone, on the learned potential PET-MAD-S (1.6): 43 s on 16 vCPUs (AMD EPYC).", "HSE06 single points in our DFT code, from r²SCAN+rVV10's states (96 atoms): 938 s on 32 vCPUs (Intel Xeon).", "basin hopping on the learned potentials PET-MAD-XS and PET-MAD-S (1.6), 3 runs (120 atoms): 3,517 to 5,180 s each on 16 vCPUs (AMD EPYC).", "random changes to structures, with no calculation: 11 s on 4 vCPUs (AMD EPYC).", "relaxations with a learned potential, and not DFT, 6 runs (120 atoms): 1 to 39 s each on one shared H100.", "r²SCAN+rVV10 relaxations of a coverage's candidates in our DFT code, with other functionals' single points (120 atoms): 5,480 s on 16 vCPUs (Intel Xeon).", "r²SCAN+rVV10 relaxations of the surfaces that products leave behind, in our DFT code, with other functionals' single points (117 atoms): 3,514 s on 16 vCPUs (Intel Xeon).", "HSE06 single points in our DFT code, from r²SCAN+rVV10's states (120 atoms): 98 s on one H100.", "the RPA on PBEsol's orbitals, in our DFT code, 2 runs (96 to 120 atoms): 41 to 45 s each on one H100.", "the RPA on PBEsol's orbitals, in our DFT code (2 atoms): 10 s on one H200."]}